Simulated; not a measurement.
{"formula": "Ag2SnTe2S", "space_group": "Cmc2_1", "property": "point defect", "of": {"defect": "F on Te's site"}, "method": {"name": "r²SCAN+rVV10 supercell at one k-point, searched from several starting structures in PBEsol, corrected for its size, and set against HSE06's band edges", "program": "VASP 6.6.1, with our DFT code for the band edges and the permittivity, and pydefect 0.10.1 for the correction"}, "notes": ["Charges from +1 to −1 were calculated, in a supercell of 48 atoms whose images lie 10.3 Å apart. There, at one mean-value k-point, away from Γ, VASP relaxed twelve defect structures with PBEsol, and then, with r²SCAN+rVV10, the best at each charge that the defect held. A relaxation stops, often at its first step in the second functional, once it is predicted to gain under 4 meV more in the first or 8 meV in the second, and that gain is counted. One that runs out of steps may have up to 50 meV left. The size correction (after Kumagai and Oba) uses a static permittivity of 12.3 to 13.9 by axis, from our DFT code's perturbation theory with r²SCAN. That functional gives this crystal a direct gap of only 0.28 eV, so the permittivity is a rough one, from a coarse k-mesh that avoids the points of high symmetry.", "The remaining notes are on the crystal's structure and ground state.", "r²SCAN+rVV10 puts Cu's and Ag's filled d levels too high, so such a compound's gap is typically 0.6 to 1.1 eV too narrow, and can close."], "caution": "Some of these results are doubtful; see the notes after them.", "values": {"host_band_gap_eV": 0.59, "stable_charges": [1, -1], "transition_levels": [{"charges": "+1/-1", "above_valence_band_eV": 0.26, "below_conduction_band_eV": 0.33}], "formation_energy_with_fermi_level_at_valence_band_top_eV": {"+1": 0.88, "-1": 1.4}, "formation_energy_with_fermi_level_in_mid_gap_eV": 1.1, "growth_for_these_energies": {"favours_the_defect": "most", "chemical_potentials_from_elements_at_0_K_eV": {"F": -3.33, "Te": 0.0}, "in_equilibrium_with": ["the phases into which the crystal would decompose, in its place", "elemental Te", "solid Ag₂Te from the Materials Project", "solid AgSnTe₂ (structure by analogy)", "solid Sn₃F₈ from the Materials Project"]}}, "structure": {"cell": {"a": 13.343, "b": 7.507, "c": 7.085}, "sites": [["Ag", "8b", 0.1448, 0.1743, 0], ["Sn", "4a", 0, 0.3425, 0.4975], ["Te", "8b", 0.1694, 0.1762, 0.6142], ["S", "4a", 0, 0.3503, 0.1368]], "relaxed_in": "r²SCAN+rVV10", "starting_structure": "a calculated one from the Alexandria database"}, "ground_state": {"method": "r²SCAN+rVV10", "program": "our DFT code", "energy_above_hull_meV_per_atom": 72, "magnetic_order": "none"}, "notes_on_the_results": {"notes": ["Aligned by the mean electrostatic potential, HSE06's valence-band top lies 0.30 eV below r²SCAN+rVV10's, and its conduction-band bottom 0.14 eV above r²SCAN+rVV10's, whose gap is 0.16 eV with the supercell's settings. These values leave out spin–orbit coupling, which narrows the ground state's gap by 0.04 eV. Unless it is said below, a deep level stays put while those edges move, so its depth changes by that edge's shift.", "The level (+1/−1) takes more than one electron at once (negative U), and there the charge 0 lies 0.20 eV higher by a hydrogen-like estimate.", "At a charge of +1, it has 1 Sn at 1.96 Å, where Te had 1 Sn at 2.71 Å and 3 Ag at 2.75 to 2.84 Å (of which 3 Ag are now 3.58 to 3.99 Å away), and lies 1.0 Å off the site. At a charge of −1, it has 2 Sn at 2.19 to 2.31 Å and 1 Ag at 2.64 Å, where Te had 1 Sn at 2.71 Å and 3 Ag at 2.75 to 2.84 Å (of which 2 Ag are now 4.76 to 5.22 Å away), and lies 2.5 Å off the site, and one Sn atom has moved 0.8 Å towards the defect's site.", "These energies put the crystal 72 meV per atom above its competing phases of other formulas, so it is taken as level with them, which narrows the chemical potentials' range or fixes them.", "F₂ is taken as no richer than at 1000 K and 1 bar, and all else is at 0 K. No growth is in equilibrium with so unstable a crystal. Its own atoms' chemical potentials are on average 0.07 eV higher than those that are used, and one element's may be many times that, which would shift the formation energies, but not the levels.", "At a charge of −1 it has moved so far that it is really an interstitial beside a vacancy. Only the nearest neighbours are listed, so longer bonds may be left out."], "on_the_method": {"known_error": "Twenty donors' levels were 0.15 eV from measured ones on average, but the seven deeper than 0.1 eV were 0.4 off and the worst 1.4; formation energies were 0.5 eV off for Schottky and Frenkel pairs, nearly all in halides, and a like calculation of neutral oxygen vacancies was 0.8 eV off."}}, "run_times": {"this_property": ["Our DFT code, r²SCAN single point, 2 runs (12 atoms): 15 s (36 k-points) and 29 s (120 k-points) on 4 vCPUs (AMD EPYC).", "Our DFT code, r²SCAN single point with band energies (12 atoms, 72 k-points, bands at 85 k-points): 23 s on 16 vCPUs (AMD EPYC).", "Our DFT code, r²SCAN single point with band energies, 2 runs (12 atoms, 72 k-points): 23 s (bands at 4 k-points) and 27 s (bands at 12 k-points) on 4 vCPUs (AMD EPYC).", "Our DFT code, HSE06 single point with band energies, 2 runs (12 atoms, 48 k-points): 3.9 min (bands at 3 k-points) and 4.5 min (bands at 4 k-points) on 16 vCPUs (AMD EPYC).", "Our DFT code, HSE06 single point (12 atoms, 48 k-points): 3.8 min on 16 vCPUs (AMD EPYC).", "Our DFT code, r²SCAN single point with band energies (12 atoms, 64 k-points, bands at 4 k-points): 20 s on 4 vCPUs (AMD EPYC).", "Our DFT code, r²SCAN DFPT permittivity and Born charges with their ground state (12 atoms, 3×3×3 k-mesh): 4.3 min on 16 vCPUs (AMD EPYC).", "Our DFT code, r²SCAN DFPT Γ-point phonons with their ground state (12 atoms, 3×3×3 k-mesh): 34 min on 16 vCPUs (AMD EPYC).", "pydefect, finite-size charge corrections, 11 runs: 3 to 4 s each on 4 vCPUs, summing to 34 s.", "Its runs, timed or not, include those on the perfect crystal, and any on an element, but not those behind its hull of competing phases."]}}